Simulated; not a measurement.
{"formula": "Y3AlTe6", "space_group": "Cmc2_1", "property": "orbital make-up of the electronic states", "method": {"name": "r²SCAN+rVV10, with Löwdin's projections of the states", "program": "our DFT code", "known_error": "In our tests on 61 crystals, our DFT code and VASP agreed within 0.05 eV on a centre and 1 point on a share nine times in ten, but another choice of orbitals often changes a share by 10 to 60% of itself, and typically moves a centre by 0.1 eV, or by 0.3 for an early metal's d and 0.7 for a metal's p."}, "notes": ["Our DFT code projects the states on free atoms' orbitals, made orthogonal by Löwdin's method, and our own script averages over energy, so counts and shares are approximate.", "A shell's centre is the mean energy of the middle 80% of its filled states, over all its element's atoms, and its marks are the means around their 10% and 90% points. Its count includes its share of the bonds, so a formally empty shell has one too.", "Energies are from the valence-band top, and states are counted down to −17 eV. A shell may have gaps between its marks, so its centre is a mean and needn't be a level. Weight in a distant band can pull a mark far out, and the centre too.", "The shares of the highest filled and the lowest empty state are means over any states that are degenerate with them. Those within 0.3 eV can differ, since a flatter band nearby can outweigh that state.", "The rest of the states lies in shells that aren't named, such as most elements' outer s, or in no orbital, as between the atoms. Most metals' empty p shells aren't projected on, so their neighbours' counts and shares take in part of that weight.", "The d shell of Y is wide enough to take in part of the neighbours' states, so its weight in the filled states can be too high.", "These states are calculated without spin–orbit coupling, which would split Te 5p.", "The remaining notes are on the crystal's structure and ground state.", "The gap in r²SCAN+rVV10 is typically 20 to 30% too narrow, by our tests.", "With spin–orbit coupling a gap in r²SCAN+rVV10 is usually too narrow, so it needn't be nearer the real one than the gap without."], "caution": "The crystal's structure or ground state is in some doubt; see the notes after the results.", "structure": {"cell": {"a": 12.063, "b": 14.838, "c": 7.194}, "sites": [["Y", "4a", 0, 0.0947, 0], ["Y", "8b", 0.1806, 0.4031, 0.1102], ["Al", "4a", 0, 0.2943, 0.6467], ["Te", "4a", 0, 0.2791, 0.2856], ["Te", "4a", 0, 0.4589, 0.791], ["Te", "8b", 0.164, 0.0387, 0.3029], ["Te", "8b", 0.1698, 0.2303, 0.8287]], "relaxed_in": "r²SCAN+rVV10", "starting_structure": "a calculated one from the Alexandria database"}, "values": {"filled_shells": {"Y 4d": {"electrons_per_atom": 1.8, "centre_eV": null, "lower_mark_eV": null, "upper_mark_eV": -0.7}, "Al 3p": {"electrons_per_atom": 1.8, "centre_eV": null, "lower_mark_eV": null, "upper_mark_eV": -1.5}, "Te 5s": {"electrons_per_atom": 1.7, "centre_eV": -10.66, "lower_mark_eV": -11.4, "upper_mark_eV": -8.8}, "Te 5p": {"electrons_per_atom": 4.6, "centre_eV": -2.17, "lower_mark_eV": -4.0, "upper_mark_eV": -0.6}}, "shares_within_0.3_eV_of_the_valence_band_top_percent": {"Te 5p": 84, "Y 4d": 13, "Te 5s": 1, "the rest": 2}, "shares_within_0.3_eV_of_the_conduction_band_bottom_percent": {"Y 4d": 70, "Te 5p": 9, "Al 3p": 3, "Te 5s": 1, "the rest": 17}, "shares_of_the_highest_filled_state_percent": {"Te 5p": 85, "Y 4d": 13, "the rest": 2}, "shares_of_the_lowest_empty_state_percent": {"Y 4d": 78, "Te 5p": 5, "Al 3p": 3, "Te 5s": 1, "the rest": 13}}, "ground_state": {"method": "r²SCAN+rVV10", "program": "our DFT code", "energy_above_hull_meV_per_atom": 42, "magnetic_order": "none"}, "notes_on_the_results": {"notes": ["Part of Y 4d lies far down, among the s bands, which pull its lower mark down to −8.8 eV, and can pull its centre too, which comes out at −2.57 eV, so neither is given as a value.", "Part of Al 3p lies far down, among the s bands, which pull its lower mark down to −10.9 eV, and can pull its centre too, which comes out at −5.03 eV, so neither is given as a value.", "The remaining notes are on the crystal's structure and ground state.", "The ground state's band edges weren't searched for again with spin–orbit coupling, so its gap with that may be too wide."]}, "run_times": {"this_property": ["Our DFT code, r²SCAN+rVV10 single point with density of states (20 atoms, 36 k-points, 288-point k-mesh for the density of states): 1.9 min on 16 vCPUs (AMD EPYC)."]}}